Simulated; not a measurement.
{"formula": "SiO2", "space_group": "Fd-3m", "property": "band gap", "method": {"name": "HSE06, without phonons or spin–orbit coupling, but for the values that name the coupling", "program": "dft"}, "caution": "The crystal's structure or ground state is in some doubt; see the notes after the results.", "values": {"band_gap_eV": 7.16, "gap_type": "direct", "valence_top_at": "Γ", "conduction_bottom_at": "Γ", "least_direct_gap_eV": 7.16, "band_gap_with_spin_orbit_eV": 7.16}, "measured": ["Measured on SiO2 (phase not stated): band gap 9.0 eV (300 K).", "Measured on SiO2 (amorphous, fused silica): band gap 9.0 eV (298 K).", "Measured on SiO2 (P42/mnm): optical gap 8.75 eV (single crystal, 290 K, optical absorption threshold)."], "structure": {"origin_choice": 2, "cell": {"a": 7.401}, "sites": [["Si", "8a", 0.125, 0.125, 0.125], ["O", "16c", 0, 0, 0]], "relaxed_in": "r²SCAN", "starting_structure": "a calculated one from the Materials Project"}, "ground_state": {"method": "r²SCAN", "program": "dft", "energy_above_hull_meV_per_atom": 25, "band_gap_eV": 6.05, "magnetic_order": "none"}, "notes_on_the_results": {"notes": ["The valence bands are as high at L, to within 0.01 eV.", "Spin–orbit coupling doesn't change the gap in r²SCAN on this structure, and so is taken not to change HSE06's.", "The remaining notes are on the crystal's structure and ground state.", "The crystal lies 25 meV per atom above another structure of this formula, a measured one (COD 9005017) in space group P3_221."], "on_the_method": {"known_error": "In our tests on 19 crystals other than halides to which it gave over 6 eV, HSE06 missed the measured gap, mostly an edge of absorption, by 0.65 eV on average, and was usually too narrow."}}, "run_times": {"this_property": ["HSE06 single point (6 atoms, 4×4×4 k-mesh): 5 s on 16 vCPUs (AMD EPYC).", "r²SCAN+SOC single point with band energies (6 atoms, 5×5×5 k-mesh, with a search for the band edges over many further k-points): 4 s on 16 vCPUs (AMD EPYC).", "Together these used 2.4 vCPU-minutes.", "Of these, the runs added for a study of the band edges with spin–orbit coupling (methods run: r²SCAN+SOC) used 64 vCPU-seconds.", "A calculation may also rest on runs that weren't added for it."]}}